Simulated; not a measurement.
{"material": "amorphous Al₀.₆Ti₀.₄O₁.₇ on 4H-SiC", "family": "amorphous insulators on GaN and silicon carbide", "design": {"channel": "4H-SiC", "host": "Al", "guest": "Ti", "share": 0.4, "nitrogen": 0}, "what": "one periodic stack of amorphous Al₀.₆Ti₀.₄O₁.₇ and 4H-SiC(0001), with two interfaces", "formula": "Al24Ti16C120H24O80Si120", "method": "Quenched from the melt with the learned potential PET-MAD, and partly relaxed in r²SCAN with the channel's inner planes held. The barriers use this stack's line-up, HSE06 edges for the channel, and dielectric-dependent PBE0 edges for the vibrating glass. The channel is two mirrored halves, whose backs are capped with hydrogen and face each other across a gap.", "check_against_measurements": {"summary": "Barriers for holes were compared with 18 photoemission values from three groups, mostly of simple oxides on GaN. A change of insulator within one group's values was 0.63 eV off, against 1.03 eV for predicting no change, but among the metal oxides alone it was hardly better than predicting no change. Barriers for electrons failed the same check (1.6 eV off, no better than no change), and oxynitrides, the interface's own dipole and the other properties are unchecked.", "properties": {"barrier for holes": {"bar": "missed, with an error in a change of 0.63 eV, where 0.5 was allowed and predicting no change gives 1.03", "least_change_taken_as_resolved": "0.65 eV"}}, "failed": {"barrier for electrons": "an error in a change of 1.63 eV, against a bar of 0.50 and 1.60 for predicting no change"}}, "known_limit": "Against 12 measured cases on GaN and SiC, ten of this method's conduction edges were within about 0.8 eV, as often high as low. MgO's was about 3 eV too low, and that of an oxide of Al and Ti 1.5 eV too high. So a change in the barrier for electrons between insulators was no better than predicting none.", "caveats": ["By our own rule, a cell is partly crystallised if its cations' strongest Bragg peak is over half a perfect crystal's. Glassy ones have 0.15 to 0.4 of it, and some lie between.", "The hybrid's gaps of these glasses can miss those of real films by about 2 eV either way. Silica's is 9.9 eV against a measured 8.9 (Afanas'ev and Stesmans, 2000), and MgO's barriers on GaN are 2.3 eV for holes and 0.1 for electrons, against a measured 1.2 and 2.8 (Supardan and colleagues, 2019)."], "why_null": "On GaN, this method put the conduction edge about 3 eV too low for MgO, and 1.5 eV too high for an oxide of Al and Ti, so it gives no barrier for electrons for insulators like those.", "against_photoemission": "This very pair wasn't compared. In the check's Al₂O₃ on 4H-SiC, the insulator's conduction edge over the channel's valence edge is 0.82 eV below one group's measured value, and the barrier for holes is 0.71 eV above one group's measured value. This design may miss by another amount.", "quench_ps": 13.8, "partly_crystallised": false, "strongest_bragg_peak_of_the_cations": 0.275, "barriers_ev": {"electrons": null, "holes": 2.353}, "r2scan_gap_at_one_k_point_ev": 2.056, "largest_force_left_ev_angstrom": 0.059, "structure_from_learned_potential": {"lattice_angstrom": [[9.228, 5.328, 0.0], [-9.228, 5.328, 0.0], [0.0, 0.0, 44.701]], "sites_fractional": [["Si", 0.998, 0.5041, 0.6147], ["Si", 0.1708, 0.8329, 0.614], ["Si", 0.9952, 0.998, 0.6148], ["Si", 0.1611, 0.3306, 0.6141], ["Si", 0.3327, 0.6671, 0.611], ["Si", 0.3347, 0.1718, 0.6129], ["Si", 0.4993, 0.5003, 0.6131], ["Si", 0.6642, 0.8326, 0.6129], ["Si", 0.5014, 0.005, 0.6134], ["Si", 0.6696, 0.336, 0.6125], ["Si", 0.831, 0.6643, 0.6129], ["Si", 0.8298, 0.1668, 0.6132], ["C", 0.1655, 0.6665, 0.5989], ["C", 0.3331, 0.0027, 0.5995], ["C", 0.1636, 0.1647, 0.5998], ["C", 0.331, 0.4974, 0.5993], ["C", 0.4996, 0.8364, 0.5988], ["C", 0.5016, 0.3359, 0.599], ["C", 0.6654, 0.6664, 0.5988], ["C", 0.8316, 0.0, 0.5993], ["C", 0.6668, 0.1686, 0.5986], ["C", 0.8334, 0.5013, 0.5984], ["C", 0.0008, 0.8335, 0.6009], ["C", 0.9973, 0.3354, 0.5999], ["Si", 0.1659, 0.6664, 0.5567], ["Si", 0.3331, 0.0003, 0.557], ["Si", 0.1656, 0.1659, 0.5572], ["Si", 0.3326, 0.4989, 0.5569], ["Si", 0.5002, 0.8343, 0.5567], ["Si", 0.5004, 0.334, 0.5567], ["Si", 0.6663, 0.6663, 0.5567], ["Si", 0.8333, 0.0001, 0.557], ["Si", 0.6669, 0.167, 0.5566], ["Si", 0.8335, 0.5001, 0.5566], ["Si", 0.0004, 0.8338, 0.5575], ["Si", 0.9994, 0.334, 0.5574], ["C", 0.1667, 0.5, 0.5428], ["C", 0.3333, 0.8333, 0.5428], ["C", 0.1667, 1.0, 0.5428], ["C", 0.3333, 0.3333, 0.5428], ["C", 0.5, 0.6667, 0.5428], ["C", 0.5, 0.1667, 0.5428], ["C", 0.6667, 0.5, 0.5428], ["C", 0.8333, 0.8333, 0.5428], ["C", 0.6667, 1.0, 0.5428], ["C", 0.8333, 0.3333, 0.5428], ["C", 0.0, 0.6667, 0.5428], ["C", 0.0, 0.1667, 0.5428], ["Si", 0.1667, 0.5, 0.5004], ["Si", 0.3333, 0.8333, 0.5004], ["Si", 0.1667, 1.0, 0.5004], ["Si", 0.3333, 0.3333, 0.5004], ["Si", 0.5, 0.6667, 0.5004], ["Si", 0.5, 0.1667, 0.5004], ["Si", 0.6667, 0.5, 0.5004], ["Si", 0.8333, 0.8333, 0.5004], ["Si", 0.6667, 1.0, 0.5004], ["Si", 0.8333, 0.3333, 0.5004], ["Si", 0.0, 0.6667, 0.5004], ["Si", 0.0, 0.1667, 0.5004], ["C", 0.1667, 0.6667, 0.4863], ["C", 0.3333, 0.0, 0.4863], ["C", 0.1667, 0.1667, 0.4863], ["C", 0.3333, 0.5, 0.4863], ["C", 0.5, 0.8333, 0.4863], ["C", 0.5, 0.3333, 0.4863], ["C", 0.6667, 0.6667, 0.4863], ["C", 0.8333, 0.0, 0.4863], ["C", 0.6667, 0.1667, 0.4863], ["C", 0.8333, 0.5, 0.4863], ["C", 0.0, 0.8333, 0.4863], ["C", 0.0, 0.3333, 0.4863], ["Si", 0.1667, 0.6667, 0.4441], ["Si", 0.3333, 0.0, 0.4441], ["Si", 0.1667, 0.1667, 0.4441], ["Si", 0.3333, 0.5, 0.4441], ["Si", 0.5, 0.8333, 0.4441], ["Si", 0.5, 0.3333, 0.4441], ["Si", 0.6667, 0.6667, 0.4441], ["Si", 0.8333, 0.0, 0.4441], ["Si", 0.6667, 0.1667, 0.4441], ["Si", 0.8333, 0.5, 0.4441], ["Si", 0.0, 0.8333, 0.4441], ["Si", 0.0, 0.3333, 0.4441], ["C", 1.0, 0.5, 0.4301], ["C", 0.1667, 0.8333, 0.4301], ["C", 0.0, 0.0, 0.4301], ["C", 0.1667, 0.3333, 0.4301], ["C", 0.3333, 0.6667, 0.4301], ["C", 0.3333, 0.1667, 0.4301], ["C", 0.5, 0.5, 0.4301], ["C", 0.6667, 0.8333, 0.4301], ["C", 0.5, 1.0, 0.4301], ["C", 0.6667, 0.3333, 0.4301], ["C", 0.8333, 0.6667, 0.4301], ["C", 0.8333, 0.1667, 0.4301], ["Si", 1.0, 0.5, 0.3878], ["Si", 0.1667, 0.8333, 0.3878], ["Si", 0.0, 0.0, 0.3878], ["Si", 0.1667, 0.3333, 0.3878], ["Si", 0.3333, 0.6667, 0.3878], ["Si", 0.3333, 0.1667, 0.3878], ["Si", 0.5, 0.5, 0.3878], ["Si", 0.6667, 0.8333, 0.3878], ["Si", 0.5, 1.0, 0.3878], ["Si", 0.6667, 0.3333, 0.3878], ["Si", 0.8333, 0.6667, 0.3878], ["Si", 0.8333, 0.1667, 0.3878], ["C", 0.1667, 0.6667, 0.3736], ["C", 0.3333, 0.0, 0.3736], ["C", 0.1667, 0.1667, 0.3736], ["C", 0.3333, 0.5, 0.3736], ["C", 0.5, 0.8333, 0.3736], ["C", 0.5, 0.3333, 0.3736], ["C", 0.6667, 0.6667, 0.3736], ["C", 0.8333, 0.0, 0.3736], ["C", 0.6667, 0.1667, 0.3736], ["C", 0.8333, 0.5, 0.3736], ["C", 0.0, 0.8333, 0.3736], ["C", 0.0, 0.3333, 0.3736], ["H", 0.1667, 0.6667, 0.3497], ["H", 0.3333, 0.0, 0.3497], ["H", 0.1667, 0.1667, 0.3497], ["H", 0.3333, 0.5, 0.3497], ["H", 0.5, 0.8333, 0.3497], ["H", 0.5, 0.3333, 0.3497], ["H", 0.6667, 0.6667, 0.3497], ["H", 0.8333, 0.0, 0.3497], ["H", 0.6667, 0.1667, 0.3497], ["H", 0.8333, 0.5, 0.3497], ["H", 0.0, 0.8333, 0.3497], ["H", 0.0, 0.3333, 0.3497], ["Si", 0.0017, 0.5064, 0.0019], ["Si", 0.1683, 0.8395, 0.0012], ["Si", 0.0054, 0.0056, 0.0006], ["Si", 0.1644, 0.338, 0.0003], ["Si", 0.3357, 0.6709, 0.0006], ["Si", 0.3338, 0.1685, 0.0025], ["Si", 0.4904, 0.4929, 0.9971], ["Si", 0.6691, 0.837, 0.9978], ["Si", 0.5018, 0.9993, 0.0011], ["Si", 0.6608, 0.3284, 0.9973], ["Si", 0.8334, 0.677, 0.9963], ["Si", 0.8343, 0.1708, 0.0003], ["C", 0.1684, 0.672, 0.0149], ["C", 0.3357, 0.0016, 0.015], ["C", 0.1678, 0.173, 0.0146], ["C", 0.3315, 0.5019, 0.0137], ["C", 0.5036, 0.8346, 0.014], ["C", 0.5011, 0.3353, 0.0139], ["C", 0.662, 0.6658, 0.0111], ["C", 0.8347, 0.0021, 0.0132], ["C", 0.6667, 0.1678, 0.0141], ["C", 0.8297, 0.503, 0.0108], ["C", 0.0004, 0.8361, 0.0142], ["C", 0.9997, 0.3375, 0.0148], ["Si", 0.167, 0.6676, 0.0568], ["Si", 0.3339, 0.0001, 0.0569], ["Si", 0.1667, 0.168, 0.0567], ["Si", 0.3333, 0.5002, 0.0561], ["Si", 0.5013, 0.8334, 0.0563], ["Si", 0.501, 0.3344, 0.056], ["Si", 0.6656, 0.6662, 0.0548], ["Si", 0.8331, 0.9998, 0.0559], ["Si", 0.6666, 0.1672, 0.0562], ["Si", 0.8318, 0.5007, 0.0551], ["Si", 0.9995, 0.8332, 0.0562], ["Si", 0.0001, 0.3339, 0.0568], ["C", 0.1667, 0.5, 0.0703], ["C", 0.3333, 0.8333, 0.0703], ["C", 0.1667, 1.0, 0.0703], ["C", 0.3333, 0.3333, 0.0703], ["C", 0.5, 0.6667, 0.0703], ["C", 0.5, 0.1667, 0.0703], ["C", 0.6667, 0.5, 0.0703], ["C", 0.8333, 0.8333, 0.0703], ["C", 0.6667, 1.0, 0.0703], ["C", 0.8333, 0.3333, 0.0703], ["C", 0.0, 0.6667, 0.0703], ["C", 0.0, 0.1667, 0.0703], ["Si", 0.1667, 0.5, 0.1127], ["Si", 0.3333, 0.8333, 0.1127], ["Si", 0.1667, 1.0, 0.1127], ["Si", 0.3333, 0.3333, 0.1127], ["Si", 0.5, 0.6667, 0.1127], ["Si", 0.5, 0.1667, 0.1127], ["Si", 0.6667, 0.5, 0.1127], ["Si", 0.8333, 0.8333, 0.1127], ["Si", 0.6667, 1.0, 0.1127], ["Si", 0.8333, 0.3333, 0.1127], ["Si", 0.0, 0.6667, 0.1127], ["Si", 0.0, 0.1667, 0.1127], ["C", 0.1667, 0.6667, 0.1268], ["C", 0.3333, 0.0, 0.1268], ["C", 0.1667, 0.1667, 0.1268], ["C", 0.3333, 0.5, 0.1268], ["C", 0.5, 0.8333, 0.1268], ["C", 0.5, 0.3333, 0.1268], ["C", 0.6667, 0.6667, 0.1268], ["C", 0.8333, 0.0, 0.1268], ["C", 0.6667, 0.1667, 0.1268], ["C", 0.8333, 0.5, 0.1268], ["C", 0.0, 0.8333, 0.1268], ["C", 0.0, 0.3333, 0.1268], ["Si", 0.1667, 0.6667, 0.169], ["Si", 0.3333, 0.0, 0.169], ["Si", 0.1667, 0.1667, 0.169], ["Si", 0.3333, 0.5, 0.169], ["Si", 0.5, 0.8333, 0.169], ["Si", 0.5, 0.3333, 0.169], ["Si", 0.6667, 0.6667, 0.169], ["Si", 0.8333, 0.0, 0.169], ["Si", 0.6667, 0.1667, 0.169], ["Si", 0.8333, 0.5, 0.169], ["Si", 0.0, 0.8333, 0.169], ["Si", 0.0, 0.3333, 0.169], ["C", 1.0, 0.5, 0.1829], ["C", 0.1667, 0.8333, 0.1829], ["C", 0.0, 0.0, 0.1829], ["C", 0.1667, 0.3333, 0.1829], ["C", 0.3333, 0.6667, 0.1829], ["C", 0.3333, 0.1667, 0.1829], ["C", 0.5, 0.5, 0.1829], ["C", 0.6667, 0.8333, 0.1829], ["C", 0.5, 1.0, 0.1829], ["C", 0.6667, 0.3333, 0.1829], ["C", 0.8333, 0.6667, 0.1829], ["C", 0.8333, 0.1667, 0.1829], ["Si", 1.0, 0.5, 0.2253], ["Si", 0.1667, 0.8333, 0.2253], ["Si", 0.0, 0.0, 0.2253], ["Si", 0.1667, 0.3333, 0.2253], ["Si", 0.3333, 0.6667, 0.2253], ["Si", 0.3333, 0.1667, 0.2253], ["Si", 0.5, 0.5, 0.2253], ["Si", 0.6667, 0.8333, 0.2253], ["Si", 0.5, 1.0, 0.2253], ["Si", 0.6667, 0.3333, 0.2253], ["Si", 0.8333, 0.6667, 0.2253], ["Si", 0.8333, 0.1667, 0.2253], ["C", 0.1667, 0.6667, 0.2394], ["C", 0.3333, 0.0, 0.2394], ["C", 0.1667, 0.1667, 0.2394], ["C", 0.3333, 0.5, 0.2394], ["C", 0.5, 0.8333, 0.2394], ["C", 0.5, 0.3333, 0.2394], ["C", 0.6667, 0.6667, 0.2394], ["C", 0.8333, 0.0, 0.2394], ["C", 0.6667, 0.1667, 0.2394], ["C", 0.8333, 0.5, 0.2394], ["C", 0.0, 0.8333, 0.2394], ["C", 0.0, 0.3333, 0.2394], ["H", 0.1667, 0.6667, 0.2634], ["H", 0.3333, 0.0, 0.2634], ["H", 0.1667, 0.1667, 0.2634], ["H", 0.3333, 0.5, 0.2634], ["H", 0.5, 0.8333, 0.2634], ["H", 0.5, 0.3333, 0.2634], ["H", 0.6667, 0.6667, 0.2634], ["H", 0.8333, 0.0, 0.2634], ["H", 0.6667, 0.1667, 0.2634], ["H", 0.8333, 0.5, 0.2634], ["H", 0.0, 0.8333, 0.2634], ["H", 0.0, 0.3333, 0.2634], ["Ti", 0.2382, 0.6816, 0.6804], ["Al", 0.3215, 0.6429, 0.8945], ["Al", 0.0919, 0.3998, 0.8455], ["O", 0.3247, 0.1524, 0.9666], ["O", 0.6811, 0.8567, 0.9602], ["Al", 0.4766, 0.3379, 0.6766], ["Ti", 0.7439, 0.6243, 0.8194], ["O", 0.6381, 0.2977, 0.9612], ["Al", 0.0932, 0.4874, 0.7791], ["O", 0.6554, 0.7191, 0.8016], ["O", 0.0667, 0.0847, 0.7551], ["O", 0.8787, 0.9886, 0.9103], ["O", 0.9078, 0.6652, 0.8034], ["O", 0.9246, 0.6535, 0.6995], ["Ti", 0.3174, 0.5037, 0.7228], ["O", 0.0266, 0.517, 0.9646], ["O", 0.4827, 0.5937, 0.7475], ["O", 0.496, 0.4993, 0.6506], ["O", 0.2011, 0.1895, 0.8053], ["O", 0.316, 0.0273, 0.7491], ["O", 0.203, 0.1949, 0.919], ["Ti", 0.9668, 0.7911, 0.8768], ["O", 0.3968, 0.8805, 0.8539], ["O", 0.9732, 0.4929, 0.7508], ["O", 0.6548, 0.8161, 0.6491], ["O", 0.503, 0.3472, 0.7566], ["O", 0.3502, 0.1891, 0.6496], ["O", 0.6355, 0.0734, 0.9152], ["O", 0.3448, 0.2094, 0.8606], ["O", 0.6114, 0.0283, 0.7062], ["O", 0.3155, 0.4932, 0.9089], ["Al", 0.9867, 0.1651, 0.6671], ["Ti", 0.6591, 0.1641, 0.6806], ["O", 0.993, 0.5244, 0.651], ["Ti", 0.2293, 0.0857, 0.8312], ["O", 0.5825, 0.1172, 0.7577], ["Ti", 0.5952, 0.5062, 0.7314], ["Al", 0.1288, 0.978, 0.7358], ["O", 0.6482, 0.9541, 0.7963], ["Al", 0.9784, 0.3588, 0.7226], ["O", 0.8973, 0.1892, 0.7593], ["Ti", 0.753, 0.91, 0.824], ["O", 0.0212, 0.0089, 0.9644], ["O", 0.9719, 0.1922, 0.7052], ["Al", 0.5095, 0.2588, 0.8456], ["O", 0.0619, 0.2533, 0.8681], ["Al", 0.0516, 0.1885, 0.7867], ["O", 0.1973, 0.0284, 0.6984], ["O", 0.67, 0.6947, 0.6974], ["O", 0.6208, 0.1937, 0.8605], ["Al", 0.8266, 0.4894, 0.6747], ["O", 0.3318, 0.6846, 0.9642], ["O", 0.1965, 0.8343, 0.6506], ["Al", 0.7678, 0.3283, 0.838], ["Al", 0.9868, 0.3443, 0.9472], ["Al", 0.5292, 0.6692, 0.6709], ["O", 0.0629, 0.7976, 0.7531], ["Al", 0.7305, 0.1323, 0.7792], ["O", 0.7714, 0.2706, 0.8034], ["Al", 0.0874, 0.7697, 0.7908], ["O", 0.4499, 0.4573, 0.9619], ["O", 0.4876, 0.1746, 0.6927], ["O", 0.0817, 0.3614, 0.8067], ["O", 0.3181, 0.8605, 0.7014], ["O", 0.8474, 0.1928, 0.9642], ["Al", 0.8906, 0.8781, 0.9401], ["Al", 0.5492, 0.1434, 0.9387], ["Al", 0.3027, 0.3795, 0.9365], ["O", 0.1387, 0.3081, 0.65], ["O", 0.8735, 0.6078, 0.8964], ["Ti", 0.9968, 0.5429, 0.8895], ["O", 0.2236, 0.5857, 0.8579], ["Ti", 0.8526, 0.7821, 0.6845], ["O", 0.6992, 0.9721, 0.8574], ["O", 0.3806, 0.3949, 0.7042], ["O", 0.6815, 0.3435, 0.6493], ["Ti", 0.5813, 0.7943, 0.7655], ["O", 0.1394, 0.5164, 0.7023], ["O", 0.7299, 0.9086, 0.7439], ["O", 0.483, 0.8079, 0.9042], ["O", 0.1648, 0.4169, 0.751], ["O", 0.1604, 0.6534, 0.8002], ["O", 0.8411, 0.715, 0.9608], ["O", 0.5086, 0.9916, 0.964], ["O", 0.8264, 0.6544, 0.6495], ["Ti", 0.4561, 0.1759, 0.7712], ["O", 0.0428, 0.8878, 0.9149], ["Ti", 0.2205, 0.0356, 0.9352], ["O", 0.9409, 0.9161, 0.7131], ["Al", 0.2298, 0.7525, 0.8378], ["O", 0.6654, 0.4309, 0.8356], ["O", 0.9176, 0.0439, 0.8104], ["Al", 0.9278, 0.6258, 0.7387], ["O", 0.3837, 0.0708, 0.918], ["O", 0.8068, 0.7578, 0.85], ["O", 0.1764, 0.8392, 0.9638], ["O", 0.1783, 0.667, 0.9114], ["O", 0.9401, 0.4278, 0.8532], ["Al", 0.4531, 0.964, 0.732], ["Al", 0.5799, 0.908, 0.9363], ["O", 0.1984, 0.8985, 0.8167], ["Ti", 0.5601, 0.9903, 0.8749], ["O", 0.3408, 0.6655, 0.6475], ["Al", 0.9079, 0.0504, 0.7339], ["O", 0.8272, 0.3403, 0.6981], ["O", 0.068, 0.9928, 0.8607], ["O", 0.8265, 0.1601, 0.6505], ["O", 0.4353, 0.8194, 0.7543], ["O", 0.4361, 0.1628, 0.8119], ["O", 0.9607, 0.3876, 0.9118], ["O", 0.7593, 0.5946, 0.7508], ["O", 0.0806, 0.7291, 0.8614], ["O", 0.5094, 0.0266, 0.6496], ["Al", 0.1793, 0.685, 0.9498], ["O", 0.1499, 0.3443, 0.9623], ["Ti", 0.0471, 0.1087, 0.89], ["Ti", 0.318, 0.0121, 0.6758], ["O", 0.6465, 0.448, 0.6962], ["O", 0.9752, 0.9974, 0.6522], ["O", 0.4032, 0.6685, 0.6973]]}, "structure_after_r2scan": {"lattice_angstrom": [[9.228, 5.328, 0.0], [-9.228, 5.328, 0.0], [0.0, 0.0, 44.701]], "sites_fractional": [["Si", 0.9973, 0.5003, 0.6139], ["Si", 0.1695, 0.8368, 0.6134], ["Si", 0.9959, 0.9954, 0.6144], ["Si", 0.1617, 0.3285, 0.6144], ["Si", 0.3305, 0.6671, 0.6108], ["Si", 0.3367, 0.1694, 0.613], ["Si", 0.5022, 0.4996, 0.6132], ["Si", 0.6621, 0.8298, 0.6124], ["Si", 0.5019, 0.0019, 0.6128], ["Si", 0.6691, 0.3348, 0.612], ["Si", 0.8341, 0.6634, 0.6126], ["Si", 0.8321, 0.1652, 0.6129], ["C", 0.1639, 0.6672, 0.5989], ["C", 0.3353, 0.0023, 0.5989], ["C", 0.1654, 0.1633, 0.6002], ["C", 0.3322, 0.4974, 0.6004], ["C", 0.4985, 0.8339, 0.5983], ["C", 0.5013, 0.3345, 0.5988], ["C", 0.6672, 0.6653, 0.5989], ["C", 0.8317, 0.998, 0.5994], ["C", 0.6681, 0.1674, 0.5989], ["C", 0.833, 0.4992, 0.598], ["C", 1.0, 0.8329, 0.5999], ["C", 0.999, 0.3333, 0.5995], ["Si", 0.1655, 0.6668, 0.5568], ["Si", 0.3336, 0.0003, 0.5568], ["Si", 0.1661, 0.1655, 0.5574], ["Si", 0.3329, 0.4989, 0.5572], ["Si", 0.4997, 0.8338, 0.5565], ["Si", 0.5003, 0.3338, 0.5567], ["Si", 0.6667, 0.666, 0.5568], ["Si", 0.8333, 0.9997, 0.557], ["Si", 0.6672, 0.1669, 0.5567], ["Si", 0.8333, 0.4997, 0.5565], ["Si", 0.0001, 0.8336, 0.5571], ["Si", 0.9997, 0.3334, 0.5572], ["C", 0.1667, 0.5, 0.5428], ["C", 0.3333, 0.8333, 0.5428], ["C", 0.1667, 1.0, 0.5428], ["C", 0.3333, 0.3333, 0.5428], ["C", 0.5, 0.6667, 0.5428], ["C", 0.5, 0.1667, 0.5428], ["C", 0.6667, 0.5, 0.5428], ["C", 0.8333, 0.8333, 0.5428], ["C", 0.6667, 1.0, 0.5428], ["C", 0.8333, 0.3333, 0.5428], ["C", 0.0, 0.6667, 0.5428], ["C", 0.0, 0.1667, 0.5428], ["Si", 0.1667, 0.5, 0.5004], ["Si", 0.3333, 0.8333, 0.5004], ["Si", 0.1667, 1.0, 0.5004], ["Si", 0.3333, 0.3333, 0.5004], ["Si", 0.5, 0.6667, 0.5004], ["Si", 0.5, 0.1667, 0.5004], ["Si", 0.6667, 0.5, 0.5004], ["Si", 0.8333, 0.8333, 0.5004], ["Si", 0.6667, 1.0, 0.5004], ["Si", 0.8333, 0.3333, 0.5004], ["Si", 0.0, 0.6667, 0.5004], ["Si", 0.0, 0.1667, 0.5004], ["C", 0.1667, 0.6667, 0.4863], ["C", 0.3333, 0.0, 0.4863], ["C", 0.1667, 0.1667, 0.4863], ["C", 0.3333, 0.5, 0.4863], ["C", 0.5, 0.8333, 0.4863], ["C", 0.5, 0.3333, 0.4863], ["C", 0.6667, 0.6667, 0.4863], ["C", 0.8333, 0.0, 0.4863], ["C", 0.6667, 0.1667, 0.4863], ["C", 0.8333, 0.5, 0.4863], ["C", 0.0, 0.8333, 0.4863], ["C", 0.0, 0.3333, 0.4863], ["Si", 0.1667, 0.6667, 0.4441], ["Si", 0.3333, 0.0, 0.4441], ["Si", 0.1667, 0.1667, 0.4441], ["Si", 0.3333, 0.5, 0.4441], ["Si", 0.5, 0.8333, 0.4441], ["Si", 0.5, 0.3333, 0.4441], ["Si", 0.6667, 0.6667, 0.4441], ["Si", 0.8333, 0.0, 0.4441], ["Si", 0.6667, 0.1667, 0.4441], ["Si", 0.8333, 0.5, 0.4441], ["Si", 0.0, 0.8333, 0.4441], ["Si", 0.0, 0.3333, 0.4441], ["C", 1.0, 0.5, 0.4301], ["C", 0.1667, 0.8333, 0.4301], ["C", 0.0, 0.0, 0.4301], ["C", 0.1667, 0.3333, 0.4301], ["C", 0.3333, 0.6667, 0.4301], ["C", 0.3333, 0.1667, 0.4301], ["C", 0.5, 0.5, 0.4301], ["C", 0.6667, 0.8333, 0.4301], ["C", 0.5, 1.0, 0.4301], ["C", 0.6667, 0.3333, 0.4301], ["C", 0.8333, 0.6667, 0.4301], ["C", 0.8333, 0.1667, 0.4301], ["Si", 1.0, 0.5, 0.3878], ["Si", 0.1667, 0.8333, 0.3878], ["Si", 0.0, 0.0, 0.3878], ["Si", 0.1667, 0.3333, 0.3878], ["Si", 0.3333, 0.6667, 0.3878], ["Si", 0.3333, 0.1667, 0.3878], ["Si", 0.5, 0.5, 0.3878], ["Si", 0.6667, 0.8333, 0.3878], ["Si", 0.5, 1.0, 0.3878], ["Si", 0.6667, 0.3333, 0.3878], ["Si", 0.8333, 0.6667, 0.3878], ["Si", 0.8333, 0.1667, 0.3878], ["C", 0.1667, 0.6667, 0.3736], ["C", 0.3333, 0.0, 0.3736], ["C", 0.1667, 0.1667, 0.3736], ["C", 0.3333, 0.5, 0.3736], ["C", 0.5, 0.8333, 0.3736], ["C", 0.5, 0.3333, 0.3736], ["C", 0.6667, 0.6667, 0.3736], ["C", 0.8333, 0.0, 0.3736], ["C", 0.6667, 0.1667, 0.3736], ["C", 0.8333, 0.5, 0.3736], ["C", 0.0, 0.8333, 0.3736], ["C", 0.0, 0.3333, 0.3736], ["H", 0.1667, 0.6667, 0.3497], ["H", 0.3333, 0.0, 0.3497], ["H", 0.1667, 0.1667, 0.3497], ["H", 0.3333, 0.5, 0.3497], ["H", 0.5, 0.8333, 0.3497], ["H", 0.5, 0.3333, 0.3497], ["H", 0.6667, 0.6667, 0.3497], ["H", 0.8333, 0.0, 0.3497], ["H", 0.6667, 0.1667, 0.3497], ["H", 0.8333, 0.5, 0.3497], ["H", 0.0, 0.8333, 0.3497], ["H", 0.0, 0.3333, 0.3497], ["Si", 0.0014, 0.5028, 0.0019], ["Si", 0.1679, 0.8361, 0.0015], ["Si", 0.0041, 0.002, 0.0008], ["Si", 0.1651, 0.3348, 0.0007], ["Si", 0.3368, 0.6689, 0.0009], ["Si", 0.3333, 0.1662, 0.0025], ["Si", 0.4911, 0.4907, 0.9976], ["Si", 0.6689, 0.834, 0.9986], ["Si", 0.5016, 0.9966, 0.0017], ["Si", 0.6602, 0.3247, 0.9973], ["Si", 0.8325, 0.6725, 0.9968], ["Si", 0.8339, 0.1678, 0.0005], ["C", 0.1681, 0.6689, 0.0148], ["C", 0.3353, 0.9994, 0.015], ["C", 0.1672, 0.1697, 0.0147], ["C", 0.332, 0.5, 0.0139], ["C", 0.5033, 0.8324, 0.0146], ["C", 0.5011, 0.3327, 0.0139], ["C", 0.6621, 0.663, 0.0116], ["C", 0.8348, 0.0001, 0.0135], ["C", 0.6666, 0.1653, 0.0143], ["C", 0.8298, 0.4998, 0.0107], ["C", 0.0001, 0.8332, 0.0143], ["C", 0.9999, 0.335, 0.0149], ["Si", 0.1669, 0.6671, 0.0568], ["Si", 0.3338, 0.9998, 0.0569], ["Si", 0.1665, 0.1675, 0.0567], ["Si", 0.3333, 0.5, 0.0562], ["Si", 0.5011, 0.8329, 0.0565], ["Si", 0.5009, 0.3338, 0.056], ["Si", 0.6654, 0.6656, 0.055], ["Si", 0.8332, 0.9996, 0.056], ["Si", 0.6666, 0.1667, 0.0563], ["Si", 0.8317, 0.4999, 0.0551], ["Si", 0.9995, 0.8327, 0.0562], ["Si", 0.0001, 0.3335, 0.0568], ["C", 0.1667, 0.5, 0.0703], ["C", 0.3333, 0.8333, 0.0703], ["C", 0.1667, 1.0, 0.0703], ["C", 0.3333, 0.3333, 0.0703], ["C", 0.5, 0.6667, 0.0703], ["C", 0.5, 0.1667, 0.0703], ["C", 0.6667, 0.5, 0.0703], ["C", 0.8333, 0.8333, 0.0703], ["C", 0.6667, 1.0, 0.0703], ["C", 0.8333, 0.3333, 0.0703], ["C", 0.0, 0.6667, 0.0703], ["C", 0.0, 0.1667, 0.0703], ["Si", 0.1667, 0.5, 0.1127], ["Si", 0.3333, 0.8333, 0.1127], ["Si", 0.1667, 1.0, 0.1127], ["Si", 0.3333, 0.3333, 0.1127], ["Si", 0.5, 0.6667, 0.1127], ["Si", 0.5, 0.1667, 0.1127], ["Si", 0.6667, 0.5, 0.1127], ["Si", 0.8333, 0.8333, 0.1127], ["Si", 0.6667, 1.0, 0.1127], ["Si", 0.8333, 0.3333, 0.1127], ["Si", 0.0, 0.6667, 0.1127], ["Si", 0.0, 0.1667, 0.1127], ["C", 0.1667, 0.6667, 0.1268], ["C", 0.3333, 0.0, 0.1268], ["C", 0.1667, 0.1667, 0.1268], ["C", 0.3333, 0.5, 0.1268], ["C", 0.5, 0.8333, 0.1268], ["C", 0.5, 0.3333, 0.1268], ["C", 0.6667, 0.6667, 0.1268], ["C", 0.8333, 0.0, 0.1268], ["C", 0.6667, 0.1667, 0.1268], ["C", 0.8333, 0.5, 0.1268], ["C", 0.0, 0.8333, 0.1268], ["C", 0.0, 0.3333, 0.1268], ["Si", 0.1667, 0.6667, 0.169], ["Si", 0.3333, 0.0, 0.169], ["Si", 0.1667, 0.1667, 0.169], ["Si", 0.3333, 0.5, 0.169], ["Si", 0.5, 0.8333, 0.169], ["Si", 0.5, 0.3333, 0.169], ["Si", 0.6667, 0.6667, 0.169], ["Si", 0.8333, 0.0, 0.169], ["Si", 0.6667, 0.1667, 0.169], ["Si", 0.8333, 0.5, 0.169], ["Si", 0.0, 0.8333, 0.169], ["Si", 0.0, 0.3333, 0.169], ["C", 1.0, 0.5, 0.1829], ["C", 0.1667, 0.8333, 0.1829], ["C", 0.0, 0.0, 0.1829], ["C", 0.1667, 0.3333, 0.1829], ["C", 0.3333, 0.6667, 0.1829], ["C", 0.3333, 0.1667, 0.1829], ["C", 0.5, 0.5, 0.1829], ["C", 0.6667, 0.8333, 0.1829], ["C", 0.5, 1.0, 0.1829], ["C", 0.6667, 0.3333, 0.1829], ["C", 0.8333, 0.6667, 0.1829], ["C", 0.8333, 0.1667, 0.1829], ["Si", 1.0, 0.5, 0.2253], ["Si", 0.1667, 0.8333, 0.2253], ["Si", 0.0, 0.0, 0.2253], ["Si", 0.1667, 0.3333, 0.2253], ["Si", 0.3333, 0.6667, 0.2253], ["Si", 0.3333, 0.1667, 0.2253], ["Si", 0.5, 0.5, 0.2253], ["Si", 0.6667, 0.8333, 0.2253], ["Si", 0.5, 1.0, 0.2253], ["Si", 0.6667, 0.3333, 0.2253], ["Si", 0.8333, 0.6667, 0.2253], ["Si", 0.8333, 0.1667, 0.2253], ["C", 0.1667, 0.6667, 0.2394], ["C", 0.3333, 0.0, 0.2394], ["C", 0.1667, 0.1667, 0.2394], ["C", 0.3333, 0.5, 0.2394], ["C", 0.5, 0.8333, 0.2394], ["C", 0.5, 0.3333, 0.2394], ["C", 0.6667, 0.6667, 0.2394], ["C", 0.8333, 0.0, 0.2394], ["C", 0.6667, 0.1667, 0.2394], ["C", 0.8333, 0.5, 0.2394], ["C", 0.0, 0.8333, 0.2394], ["C", 0.0, 0.3333, 0.2394], ["H", 0.1667, 0.6667, 0.2634], ["H", 0.3333, 0.0, 0.2634], ["H", 0.1667, 0.1667, 0.2634], ["H", 0.3333, 0.5, 0.2634], ["H", 0.5, 0.8333, 0.2634], ["H", 0.5, 0.3333, 0.2634], ["H", 0.6667, 0.6667, 0.2634], ["H", 0.8333, 0.0, 0.2634], ["H", 0.6667, 0.1667, 0.2634], ["H", 0.8333, 0.5, 0.2634], ["H", 0.0, 0.8333, 0.2634], ["H", 0.0, 0.3333, 0.2634], ["Ti", 0.2861, 0.6714, 0.6853], ["Al", 0.3263, 0.6283, 0.8957], ["Al", 0.1026, 0.3879, 0.846], ["O", 0.3225, 0.1511, 0.9665], ["O", 0.678, 0.8489, 0.9613], ["Al", 0.5045, 0.3319, 0.6748], ["Ti", 0.758, 0.6028, 0.8205], ["O", 0.6374, 0.291, 0.9613], ["Al", 0.1237, 0.4765, 0.779], ["O", 0.675, 0.6971, 0.8014], ["O", 0.0985, 0.0767, 0.7584], ["O", 0.8792, 0.9698, 0.9097], ["O", 0.9223, 0.6436, 0.8049], ["O", 0.9556, 0.6468, 0.699], ["Ti", 0.3464, 0.4842, 0.7242], ["O", 0.0289, 0.5116, 0.9645], ["O", 0.5262, 0.5813, 0.746], ["O", 0.5148, 0.4982, 0.651], ["O", 0.2143, 0.181, 0.8109], ["O", 0.344, 0.0059, 0.7516], ["O", 0.2012, 0.1824, 0.9191], ["Ti", 0.9762, 0.7774, 0.8781], ["O", 0.4086, 0.8679, 0.8542], ["O", 0.0044, 0.4778, 0.7491], ["O", 0.6431, 0.8122, 0.648], ["O", 0.5261, 0.3178, 0.7595], ["O", 0.361, 0.1843, 0.65], ["O", 0.6347, 0.057, 0.916], ["O", 0.3604, 0.1889, 0.8633], ["O", 0.63, 0.0169, 0.7045], ["O", 0.3213, 0.4781, 0.909], ["Al", 0.9894, 0.1572, 0.6672], ["Ti", 0.6686, 0.1526, 0.6794], ["O", 0.9836, 0.5041, 0.6498], ["Ti", 0.2423, 0.0685, 0.8339], ["O", 0.6087, 0.0899, 0.7574], ["Ti", 0.6153, 0.4733, 0.7343], ["Al", 0.159, 0.9703, 0.7384], ["O", 0.6618, 0.927, 0.7967], ["Al", 0.9912, 0.3571, 0.717], ["O", 0.9241, 0.1671, 0.7637], ["Ti", 0.7651, 0.8847, 0.8254], ["O", 0.0182, 0.0017, 0.9645], ["O", 0.9822, 0.1838, 0.7063], ["Al", 0.5228, 0.2382, 0.8473], ["O", 0.0654, 0.2382, 0.868], ["Al", 0.0669, 0.1703, 0.79], ["O", 0.2331, 0.0302, 0.7021], ["O", 0.7342, 0.7264, 0.6952], ["O", 0.6367, 0.1754, 0.8616], ["Al", 0.8371, 0.488, 0.6733], ["O", 0.3366, 0.685, 0.9644], ["O", 0.1839, 0.8608, 0.65], ["Al", 0.779, 0.3084, 0.8381], ["Al", 0.9899, 0.3376, 0.9478], ["Al", 0.584, 0.6684, 0.672], ["O", 0.0831, 0.7832, 0.754], ["Al", 0.7523, 0.1069, 0.7804], ["O", 0.7665, 0.2397, 0.8038], ["Al", 0.1006, 0.7517, 0.7918], ["O", 0.4509, 0.4535, 0.9625], ["O", 0.5115, 0.1737, 0.6923], ["O", 0.0925, 0.3468, 0.8076], ["O", 0.3426, 0.8536, 0.701], ["O", 0.8474, 0.1893, 0.9645], ["Al", 0.8929, 0.8669, 0.9404], ["Al", 0.5549, 0.1358, 0.9389], ["Al", 0.3036, 0.3662, 0.9374], ["O", 0.1383, 0.3026, 0.6503], ["O", 0.8821, 0.5923, 0.8969], ["Ti", 0.0051, 0.5289, 0.8893], ["O", 0.2323, 0.5728, 0.8589], ["Ti", 0.9125, 0.7955, 0.6839], ["O", 0.7056, 0.9449, 0.8582], ["O", 0.4014, 0.3703, 0.7059], ["O", 0.6745, 0.3414, 0.6492], ["Ti", 0.6103, 0.7784, 0.7644], ["O", 0.1703, 0.4942, 0.7037], ["O", 0.761, 0.9003, 0.7444], ["O", 0.4863, 0.7933, 0.9051], ["O", 0.226, 0.4245, 0.7562], ["O", 0.1779, 0.6398, 0.8008], ["O", 0.8392, 0.7055, 0.9611], ["O", 0.5084, 0.9862, 0.9646], ["O", 0.8401, 0.6542, 0.6492], ["Ti", 0.4873, 0.1487, 0.7742], ["O", 0.0465, 0.8732, 0.9163], ["Ti", 0.2231, 0.0256, 0.9361], ["O", 0.983, 0.9192, 0.7153], ["Al", 0.2408, 0.7395, 0.8386], ["O", 0.6767, 0.4096, 0.8367], ["O", 0.9309, 0.0215, 0.8132], ["Al", 0.9559, 0.6132, 0.7378], ["O", 0.3861, 0.0605, 0.9192], ["O", 0.8179, 0.7394, 0.8506], ["O", 0.178, 0.8343, 0.964], ["O", 0.1839, 0.6538, 0.912], ["O", 0.9507, 0.4157, 0.8527], ["Al", 0.4774, 0.947, 0.7316], ["Al", 0.571, 0.8923, 0.9381], ["O", 0.2059, 0.881, 0.8179], ["Ti", 0.5709, 0.9717, 0.8756], ["O", 0.3191, 0.6702, 0.6471], ["Al", 0.9414, 0.0453, 0.7359], ["O", 0.8376, 0.3359, 0.6966], ["O", 0.0786, 0.9778, 0.8626], ["O", 0.8306, 0.1549, 0.6504], ["O", 0.4603, 0.7945, 0.7513], ["O", 0.446, 0.1386, 0.8141], ["O", 0.9692, 0.3741, 0.9116], ["O", 0.7857, 0.5654, 0.7513], ["O", 0.0924, 0.7177, 0.8627], ["O", 0.5103, 0.0174, 0.6493], ["Al", 0.181, 0.6794, 0.95], ["O", 0.1517, 0.3377, 0.9627], ["Ti", 0.0487, 0.0943, 0.8903], ["Ti", 0.3319, 0.007, 0.6748], ["O", 0.6685, 0.4558, 0.6957], ["O", 0.9799, 0.9916, 0.6524], ["O", 0.441, 0.6494, 0.6957]]}, "definitions": "The barrier for holes is the channel's valence edge less the insulator's, and that for electrons is the insulator's conduction edge less the channel's. By our own rule, the glass's valence edge passes over one filled level for every 20 anions, which in oxides usually puts it 0.2 to 0.7 eV under the highest, and with nitrogen can put it further. Its conduction edge passes over up to as many empty levels that are spread over fewer than ten atoms.", "run_times": ["r²SCAN and HSE06 on the channel's crystal (8 atoms): 8 s on 16 vCPUs (Intel Xeon).", "melt, quench and vibrations of the glass with PET-MAD, 6 runs (116 atoms): 2,642 to 3,675 s each on 4 vCPUs (AMD EPYC).", "r²SCAN relaxation of the glass in the DFT code, 6 runs (116 atoms): 158 to 396 s each on 16 vCPUs (AMD EPYC, Intel Xeon).", "levels of the glass in the DFT code, once with HSE06 and twice with dielectric-dependent PBE0, 6 runs (116 atoms): 231 to 496 s each on 16 vCPUs (AMD EPYC, Intel Xeon).", "melt and quench of the insulator on the channel with PET-MAD, 10 runs (288 atoms): 1,000 to 1,535 s each on 16 vCPUs (AMD EPYC, Intel Xeon).", "r²SCAN relaxation of the stack in the DFT code, 10 runs (384 atoms): 175 to 485 s each on 16 vCPUs (AMD EPYC, Intel Xeon)."]}